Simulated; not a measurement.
{"formula": "BaAg2GeSeS3", "space_group": "P1", "property": "surface energy and band edges", "of": {"face": "(1 0 -1)", "terminations": ["half a plane of Ba, with S at 0.84 Å beneath it as cut", "half a plane of Ba, with S at 0.78 Å beneath it as cut"]}, "method": {"name": "r²SCAN+rVV10 on a slab, with HSE06 for the band edges that are marked so", "program": "dft", "known_error": "In our tests on ten faces, ionisation energies were on average 0.4 eV off in HSE06 and 0.8 in r²SCAN, and up to 1.1 and 1.7 too low (MgO), and seven faces' affinities 0.3 and 0.4 eV off on average, and up to 0.9 and 1.2; the surface energy is untested."}, "notes": ["The cut leaves half of one plane on each side, and a face that ends in a whole plane can have very different values.", "The cut breaks 8.2 Ba–S (3.28 to 3.35 Å), 5.5 Ag–S (2.72 to 2.82 Å) and 2.7 Ba–Se (3.32 Å) bonds per nm², for the two new faces together.", "The slab's two sides differ, so its energy and stress are their means, and any pair of numbers is in the order of the terminations.", "The slab is bare and stoichiometric. A learned potential (PET-OMat) chose its cut and starting positions, from which r²SCAN+rVV10 relaxed it, with its middle held. A reconstruction may have been missed.", "The remaining notes are on the crystal's structure and ground state.", "r²SCAN+rVV10 puts Cu's and Ag's filled d levels too high, so such a compound's gap is typically 0.6 to 1.1 eV too narrow, and can close."], "values": {"mean_surface_energy_J_per_m2": 0.59, "ionisation_energy_eV": [3.05, 3.2], "electron_affinity_eV": [2.18, 2.33], "ionisation_energy_hse06_eV": [3.37, 3.51], "electron_affinity_hse06_eV": [1.91, 2.05], "mean_tensile_surface_stress_averaged_over_directions_N_per_m": 0.3, "outer_atoms_move_out_from_slab_middle_A": [{"Ba": -0.44}, {"Ba": -0.4}]}, "structure": {"cell": {"a": 6.277, "b": 6.322, "c": 6.339, "alpha": 112.53, "beta": 114.52, "gamma": 100.87}, "sites": [["Ag", "1a", 0, 0, 0], ["Ag", "1a", 0.4023, 0.3737, 0.0019], ["Ba", "1a", 0.2057, 0.6828, 0.5144], ["Ge", "1a", 0.6871, 0.1674, 0.4903], ["Se", "1a", 0.0421, 0.5291, 0.8887], ["S", "1a", 0.3405, 0.1977, 0.4896], ["S", "1a", 0.669, 0.1493, 0.1257], ["S", "1a", 0.7282, 0.8301, 0.5014]], "relaxed_in": "r²SCAN+rVV10", "starting_structure": "a calculated one from the Open Quantum Materials Database", "slab": {"atoms": 64, "thickness_A": 21.0, "surface_cell": {"a": 6.82, "b": 10.73, "gamma": 90.7}}}, "ground_state": {"method": "r²SCAN+rVV10", "program": "dft", "energy_above_hull_meV_per_atom": 2, "magnetic_order": "none"}, "run_times": {"this_property": ["The learned potential PET-OMat, first guess at the structure, which DFT may not use (8 atoms): 9 s on 4 vCPUs (AMD EPYC).", "The learned potential PET-OMat, screening and relaxations of candidate slabs, 5 runs (at most 128 atoms): from 63 s (1 face) to 3.8 min (13 faces) on 16 vCPUs (AMD EPYC), summing to 8.8 min.", "r²SCAN+rVV10 single point, 19 runs: from 10 s (8 atoms, 180 k-points) to 79 s (64 atoms, 15 k-points, cell with vacuum) on 16 vCPUs (AMD EPYC), summing to 11 min.", "r²SCAN+rVV10 relaxation in a fixed cell, 6 runs (cell with vacuum): from 39 s (24 atoms, 16 k-points, 6 steps) to 1.9 min (64 atoms, 12 k-points, 6 steps) on 16 vCPUs (AMD EPYC), summing to 7.0 min.", "r²SCAN+rVV10 single point with band energies, 3 runs (cell with vacuum): from 66 s (40 atoms, 20 k-points, bands at 20 k-points) to 2.5 min (64 atoms, 15 k-points, bands at 17 k-points) on 16 vCPUs (AMD EPYC), summing to 5.5 min.", "r²SCAN+rVV10 single point with band energies, 2 runs (8 atoms, bands at 1 k-point): 17 s (5×5×5 k-mesh) and 28 s (100 k-points) on 4 vCPUs.", "HSE06 single point with band energies (8 atoms, 100 k-points, bands at 2 k-points): 45 s on 16 vCPUs (AMD EPYC).", "HSE06 single point, 3 runs (cell with vacuum): from 70 s (24 atoms, 9 k-points) to 3.4 min (48 atoms, 6 k-points) on 16 vCPUs (AMD EPYC), summing to 6.0 min.", "Together these used 11 vCPU-hours.", "These runs were for 5 cuts of its faces together."]}}